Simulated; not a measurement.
{"formula": "BaMg(CO3)2", "space_group": "R-3c", "property": "point defect", "of": {"defect": "Al on Mg's site"}, "method": {"name": "r²SCAN supercell at one k-point, searched from several starting structures in PBEsol, corrected for its size, and set against HSE06's band edges", "program": "VASP 6.6.1, with our DFT code for the band edges and the permittivity, and pydefect 0.10.1 for the correction"}, "notes": ["Charges from +1 to −3 were calculated, in a supercell of 80 atoms whose images lie 10.0 Å apart. There, at one mean-value k-point, away from Γ, VASP relaxed 18 defect structures with PBEsol, and then, with r²SCAN, the best at each charge that the defect held. A relaxation stops, often at its first step in the second functional, once it is predicted to gain under 4 meV more in the first or 8 meV in the second, and that gain is counted. One that runs out of steps may have up to 50 meV left. The size correction (after Kumagai and Oba) uses a static permittivity of 8.6 to 13.8 by axis.", "The remaining notes are on the crystal's structure and ground state.", "The gap in r²SCAN is typically 20 to 30% too narrow, by our tests."], "caution": "Some of these results are doubtful; see the notes after them.", "structure": {"cell": {"a": 5.025, "c": 33.491}, "sites": [["Ba", "6a", 0, 0, 0.25], ["Mg", "6b", 0, 0, 0], ["C", "12c", 0, 0, 0.1306], ["O", "36f", 0.0418, 0.482, 0.2962]], "relaxed_in": "r²SCAN", "starting_structure": "a calculated one from the Materials Project"}, "values": {"host_band_gap_eV": 6.28, "stable_charges": [1, 0], "further_charges_may_be_stable": true, "transition_levels": [{"charges": "+1/0", "above_valence_band_eV": 5.08, "below_conduction_band_eV": 1.2}], "formation_energy_with_fermi_level_at_valence_band_top_eV": {"+1": -2.54, "0": 2.54}, "formation_energy_with_fermi_level_in_mid_gap_eV": 0.6, "growth_for_these_energies": {"favours_the_defect": "most", "chemical_potentials_from_elements_at_0_K_eV": {"Al": -5.2, "Mg": -4.91}, "in_equilibrium_with": ["elemental C", "solid MgCO₃ from the Materials Project", "solid Al₂O₃ from the Materials Project", "solid CO₂ from the Materials Project"]}, "unpaired_electrons": {"+1": 0, "0": 1}, "capture_of_a_carrier": {"charge_before": 0, "captures": "hole", "zero_phonon_line_eV": 5.08, "relaxation_energy_eV": 2.66, "mean_phonon_energy_meV": 96, "huang_rhys_factor": null, "classical_barrier_to_nonradiative_capture_eV": 0.55, "emission_peak_if_radiative_eV": 2.42, "emission_width_at_300_K_eV": 1.22}}, "ground_state": {"method": "r²SCAN", "program": "our DFT code", "energy_above_hull_meV_per_atom": 1, "magnetic_order": "none"}, "notes_on_the_results": {"notes": ["Aligned by the mean electrostatic potential, HSE06's valence-band top lies 0.90 eV below r²SCAN's, and its conduction-band bottom 0.44 eV above r²SCAN's, whose gap is 4.94 eV with the supercell's settings. Unless it is said below, a deep level stays put while those edges move, so its depth changes by that edge's shift.", "At a charge of +1, it has 6 O at 1.92 Å, where Mg had 6 O at 2.06 Å. At a charge of 0, with one unpaired electron and 58% of the atoms' spin on one C, it has 6 O at 1.84 to 1.95 Å, where Mg had 6 O at 2.06 Å. At a charge of −1, with two unpaired electrons and 57% of the atoms' spin on two C, it has 6 O at 1.85 to 1.96 Å, where Mg had 6 O at 2.06 Å. At a charge of −2, with one unpaired electron and 57% of the atoms' spin on one C, it has 6 O at 1.80 to 1.99 Å, where Mg had 6 O at 2.06 Å.", "At a charge of −3 it or the atoms near it can rearrange, but the best such structure that was found misses being stable by 0.15 eV where it comes nearest: it has 6 O at 1.78 to 2.01 Å, where Mg had 6 O at 2.06 Å.", "At a charge of 0 the defect can capture a hole from the valence-band top, which frees 5.08 eV. The atoms then move, by 6.3 amu^½ Å in mass-weighted distance, and give 2.66 eV to phonons, so the emission peaks at 2.42 eV. Of that relaxation, 0.51 eV is the correction for the cell's size, mostly for the ions' polarisation beyond it. The motion and its forces are only those within the cell. By the forces that set off that motion, the phonons' mean energy is 96 meV, and so the Huang–Rhys factor is 28. That makes the band 1.19 eV wide at half its height in the cold, and 1.22 eV at 300 K. The two states' parabolas cross 0.55 eV up, which is the classical barrier to capture without light. Any error in HSE06's gap passes into these energies. Stiff modes rule the phonons' mean energy, and far softer ones the atoms' motion, so that Huang–Rhys factor can't be trusted. The hole is taken from its band's edge, though by this method it first traps itself in this crystal, by 0.89 eV, which would lower the zero-phonon line by as much. In our tests in GaN, this method's emission peaks were 0.15 to 0.9 eV too low.", "At a charge of −1, but for the move of the conduction-band bottom to HSE06's, electrons are bound hardly more deeply than in the perfect crystal, if at all, and may lie on the host. So that charge isn't counted. Whether a charge more negative than 0 is stable isn't known, since that turns on an energy that this method can't give.", "These numbers aren't settled, and are only for information. With the Fermi level at the valence-band top, the formation energy came out at 7.71 eV at a charge of −1, 13.12 eV at −2 and 19.55 eV at −3. Counted from the valence-band top, the runs put the level (0/−1) at 5.17 eV and the level (−1/−2) at 5.42 eV.", "O₂ is taken as no richer than at 1000 K and 1 bar, and all else is at 0 K. With the Fermi level less than 2.54 eV above the valence-band top its energy is below zero, so it would form until it had pushed the Fermi level back.", "Each charge's spin was chosen at a k-point that splits degenerate levels, and in PBEsol unless another came close there, so a higher one may be the true one. This Al has its usual valence at a charge of +1, so at −2 the last electrons may be trapped on the host's atoms beside it. Only the nearest neighbours are listed, so longer bonds may be left out. HSE06 often makes so wide a gap too narrow, by a few tenths of an eV or, in the widest, by over 2 eV, so levels may lie further from one edge or both than is given, and one just inside the true gap may be missed. The edges' error also passes into the formation energies of charged states, and of those with a shallow or localised carrier."], "on_the_method": {"known_error": "Twenty donors' levels were 0.15 eV from measured ones on average, but the seven deeper than 0.1 eV were 0.4 off and the worst 1.4; formation energies were 0.5 eV off for Schottky and Frenkel pairs, nearly all in halides, and a like calculation of neutral oxygen vacancies was 0.8 eV off."}}, "run_times": {"this_property": ["Our DFT code, r²SCAN single point (20 atoms, 49 k-points): 8 s on 4 vCPUs (AMD EPYC).", "Our DFT code, HSE06 single point (20 atoms, 25 k-points): 23 s on 16 vCPUs (AMD EPYC).", "Our DFT code, r²SCAN single point with band energies (20 atoms, 100 k-points, bands at 4 k-points): 11 s on 4 vCPUs (AMD EPYC).", "Our DFT code, r²SCAN DFPT Γ-point phonons, permittivity and Born charges with their ground state (20 atoms, 49 k-points, further k-points of its own for the field's response): 29 s on 16 vCPUs (AMD EPYC).", "pydefect, finite-size charge corrections, 21 runs: 2 to 3 s each on 4 vCPUs, summing to 49 s.", "Its runs, timed or not, include those on the perfect crystal, and any on an element, but not those behind its hull of competing phases."]}}